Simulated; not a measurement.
{"material": "WC on AlN(000-1)", "family": "contacts to nitride semiconductors", "design": {"semiconductor": "AlN", "face": "(000-1)", "contact": "WC"}, "name": "WC on AlN(000-1)", "semiconductor": "AlN", "semiconductor_face": "(000-1)", "contact": "WC", "contact_structure": "WC type", "contact_space_group": "P-6m2", "spin": "none, so any magnetic order is left out", "terminating_element": null, "segregated_element": null, "method": "Periodic cells of alternating semiconductor and contact, each with two interfaces and its own orientation of the contact, which takes the strain. The learned potential PET-MAD chose each cell's endings and arrangement. Our DFT code then relaxed all but the semiconductor's middle in r²SCAN (PAW, 480 eV). A barrier joins r²SCAN's Fermi level to the bulk's HSE06 band edges through the electrostatic potential in that middle, with spin–orbit coupling in the valence edge. It is the named face's, and the interface energy is the mean of that face's and the opposite one's. The interface energy is against the bulk semiconductor and the strained contact, whose strain energy is the learned potential's, at the chemical potentials given, which are in the middle of any range that is left free, and against the pure element for any added atoms. That with no reservoir has each cell at the potentials that favour it least, of those that the two crystals allow. A relaxation has settled once its forces are under 0.12 eV/Å and the next step promises under 0.03 eV, or once they are under 0.35 eV/Å and two steps have gained under 0.03 eV.", "check_against_measurements": {"summary": "This method failed its comparison with measurements on such contacts. Against published electron barriers of 13 contacts on GaN and AlN, it was 1.16 eV off (root mean square), though studies of n-type and p-type layers differ by more than that among themselves. Within one study, the difference between two contacts was 1.00 eV off, which is worse than the 0.42 eV of predicting none. AlGaN₂, BN, most compounds and interface energies are unchecked. That comparison came before the search was made to favour stoichiometric faces, and a rerun of most of its cases was still worse than predicting none. The calculated gaps of GaN and AlN are 3.15 and 5.61 eV, against a measured 3.43 (Liu et al., MRS Proceedings) and 6.02 (Physical Review B 82, 075208, 2010). So these values are this method's, and aren't known to be a real contact's.", "properties": {}}, "notes": ["on this polar face the barrier is rough, as the potential's slope in the semiconductor's middle is followed in a straight line to the face", "every interface is clean and at 0 K; the search lets the outer 3 to 4 Å of each crystal mix, which for a reactive metal can take up most or all of the contact, as that may be only 11 Å thick", "the search is short and can miss the lowest arrangement, and the barriers have no image lowering or band bending", "the k-mesh is shifted to leave out the zone's centre, so states at a band's very edge aren't sampled; a negative barrier means that the Fermi level lies in the band, and its size is rough", "VASP supplied the band edges' small steps from the k-mesh to the true extrema, and the spin–orbit shift", "in choosing the cells, any more or less N than a stoichiometric face has was priced at whichever end of the semiconductor's range of chemical potentials favours it least", "the search could add or remove outer atoms, so the element that meets the contact needn't be the one that usually ends this face"], "electron_barrier_eV": 2.76, "hole_barrier_eV": 2.85, "hse06_band_gap_eV": 5.61, "interface_energy_J_per_m2": 4.23, "interface_energy_with_no_reservoir_J_per_m2": 4.31, "values_are": "means over the cells", "cells_without_a_result": 0, "barrier_standard_error_eV": 0.46, "barrier_standard_error_is": "from these cells' scatter", "chemical_potentials_against_the_elements_eV": {"Al": -1.63, "N": -1.63, "W": -0.23, "C": -0.23}, "cells": [{"contact_face": "(10-11)", "contact_strains_percent": [2.0, -1.2], "area_angstrom2": 66.8, "formula": "C39Al72N72W42", "electron_barrier_eV": 2.3, "hole_barrier_eV": 3.31, "interface_energy_J_per_m2": 4.28, "rough_electron_barrier_at_the_opposite_face_eV": 2.34, "k_mesh": [4, 4, 1], "largest_force_eV_per_angstrom": 0.095, "relaxation_settled": true, "thickest_mixed_layer_angstrom": 0.0, "contact_atoms": 81, "contact_atoms_over_3.6_angstrom_from_the_semiconductors": 60, "structure_from_the_learned_potential": {"lattice_angstrom": [[6.212, 5.38, 0.0], [-6.212, 5.38, 0.0], [-1.36, 1.003, 35.866]], "species": ["C", "C", "C", "C", "C", "C", "W", "W", "W", "W", "W", "W", "C", "C", "C", "C", "C", "C", "W", "W", "W", "W", "W", "W", "Al", "Al", "Al", "Al", "Al", "Al", "Al", "Al", "N", "N", "N", "N", "N", "N", "N", "N", "Al", "Al", "Al", "Al", "Al", "Al", "Al", "Al", "N", "N", "N", "N", "N", "N", "N", "N", "Al", "Al", "Al", "Al", "Al", "Al", "Al", "Al", "N", "N", "N", "N", "N", "N", "N", "N", "Al", "Al", "Al", "Al", "Al", "Al", "Al", "Al", "N", "N", "N", "N", "N", "N", "N", "N", "Al", "Al", "Al", "Al", "Al", "Al", "Al", "Al", "N", "N", "N", "N", "N", "N", "N", "N", "Al", "Al", "Al", "Al", "Al", "Al", "Al", "Al", "N", "N", "N", "N", "N", "N", "N", "N", "Al", "Al", "Al", "Al", "Al", "Al", "Al", "Al", "N", "N", "N", "N", "N", "N", "N", "N", "Al", "Al", "Al", "Al", "Al", "Al", "Al", "Al", "N", "N", "N", "N", "N", "N", "N", "N", "Al", "Al", "Al", "Al", "Al", "Al", "Al", "Al", "N", "N", "N", "N", "N", "N", "N", "N", "C", "C", "C", "W", "W", "W", "W", "W", "W", "C", "C", "C", "C", "C", "C", "W", "W", "W", "W", "W", "W", "C", "C", "C", "C", "C", "C", "W", "W", "W", "W", "W", "W", "C", "C", "C", "C", "C", "C", "W", "W", "W", "W", "W", "W", "C", "C", "C", "C", "C", "C", "W", "W", "W", "W", "W", "W"], "cartesian_positions_angstrom": [[1.385, 9.04, -14.588], [0.356, 6.355, -14.565], [-3.808, 6.363, -14.559], [3.439, 3.675, -14.547], [4.491, 6.367, -14.537], [-0.675, 3.676, -14.532], [-2.75, 4.45, -14.213], [2.442, 7.134, -14.211], [-1.748, 7.133, -14.187], [1.392, 4.443, -14.184], [-0.727, 9.818, -14.176], [0.325, 1.751, -14.175], [-2.809, 2.948, -12.654], [-1.803, 5.61, -12.62], [2.38, 5.641, -12.566], [-0.793, 8.279, -12.542], [1.309, 2.933, -12.531], [0.246, 0.209, -12.525], [1.355, 9.098, -12.493], [0.355, 6.453, -12.451], [-3.864, 6.358, -12.432], [3.395, 3.669, -12.399], [-0.7, 3.746, -12.389], [4.456, 6.406, -12.38], [-6.176, 5.362, -10.375], [1.521, 2.725, -10.38], [-1.463, 8.009, -10.347], [3.024, 5.416, -10.302], [-3.026, 5.299, -10.218], [-1.62, 2.675, -10.166], [1.544, 8.026, -10.125], [-0.039, 5.368, -10.111], [3.114, 3.598, -9.825], [-4.63, 6.307, -9.8], [4.65, 6.234, -9.746], [-0.007, 8.995, -9.652], [-0.019, 3.548, -9.667], [-1.568, 6.289, -9.574], [1.544, 6.248, -9.574], [-3.118, 3.559, -9.552], [3.12, 3.587, -7.808], [-4.643, 6.29, -7.797], [4.661, 6.26, -7.764], [-0.004, 8.983, -7.738], [-0.006, 3.57, -7.717], [-1.562, 6.291, -7.689], [1.548, 6.265, -7.671], [-3.116, 3.584, -7.666], [1.573, 2.695, -7.224], [0.017, 0.024, -7.21], [3.121, 5.362, -7.197], [-1.559, 8.093, -7.178], [-1.551, 2.664, -7.178], [-3.122, 5.39, -7.165], [-0.012, 5.36, -7.16], [1.534, 8.065, -7.151], [-3.113, 5.387, -5.252], [-1.556, 8.081, -5.259], [-1.55, 2.677, -5.253], [-0.004, 5.371, -5.246], [1.545, 8.07, -5.244], [0.007, 0.009, -5.272], [1.563, 2.689, -5.277], [3.114, 5.369, -5.264], [-4.662, 6.283, -4.691], [3.102, 3.584, -4.689], [-3.104, 3.586, -4.696], [-1.554, 6.281, -4.694], [-0.003, 8.976, -4.692], [4.66, 6.268, -4.694], [0.004, 3.576, -4.697], [1.556, 6.269, -4.697], [-4.659, 6.276, -2.781], [3.106, 3.586, -2.781], [-3.106, 3.586, -2.781], [-1.553, 6.276, -2.781], [0.0, 8.966, -2.781], [4.659, 6.276, -2.781], [0.0, 3.586, -2.781], [1.553, 6.276, -2.781], [-3.106, 5.38, -2.193], [-1.553, 8.069, -2.193], [-1.553, 2.69, -2.193], [0.0, 5.38, -2.193], [1.553, 8.069, -2.193], [0.0, 0.0, -2.193], [1.553, 2.69, -2.193], [3.106, 5.38, -2.193], [-3.106, 5.38, -0.294], [-1.553, 8.069, -0.294], [-1.553, 2.69, -0.294], [0.0, 5.38, -0.294], [1.553, 8.069, -0.294], [0.0, 0.0, -0.294], [1.553, 2.69, -0.294], [3.106, 5.38, -0.294], [-4.659, 6.276, 0.294], [3.106, 3.586, 0.294], [-3.106, 3.586, 0.294], [-1.553, 6.276, 0.294], [0.0, 8.966, 0.294], [4.659, 6.276, 0.294], [0.0, 3.586, 0.294], [1.553, 6.276, 0.294], [-4.659, 6.276, 2.193], [3.106, 3.586, 2.193], [-3.106, 3.586, 2.193], [-1.553, 6.276, 2.193], [0.0, 8.966, 2.193], [4.659, 6.276, 2.193], [0.0, 3.586, 2.193], [1.553, 6.276, 2.193], [-3.106, 5.38, 2.781], [-1.553, 8.069, 2.781], [-1.553, 2.69, 2.781], [0.0, 5.38, 2.781], [1.553, 8.069, 2.781], [0.0, 0.0, 2.781], [1.553, 2.69, 2.781], [3.106, 5.38, 2.781], [-3.108, 5.378, 4.673], [-1.556, 8.072, 4.662], [-1.547, 2.689, 4.679], [0.003, 5.372, 4.672], [1.557, 8.066, 4.671], [-0.004, 0.006, 4.666], [1.551, 2.695, 4.673], [3.112, 5.38, 4.676], [-4.668, 6.283, 5.279], [3.104, 3.585, 5.294], [-3.101, 3.582, 5.277], [-1.55, 6.28, 5.261], [-0.004, 8.971, 5.262], [4.663, 6.277, 5.306], [0.004, 3.582, 5.308], [1.556, 6.267, 5.274], [-0.002, 8.966, 7.129], [-1.552, 6.284, 7.132], [-4.668, 6.289, 7.156], [1.552, 6.262, 7.154], [-3.098, 3.574, 7.166], [3.106, 3.59, 7.181], [4.664, 6.29, 7.205], [-0.001, 3.579, 7.213], [-3.112, 5.396, 7.709], [1.53, 8.059, 7.717], [-0.017, 5.394, 7.774], [-1.54, 8.073, 7.785], [3.112, 5.38, 7.806], [0.013, 10.735, 7.821], [-1.552, 2.697, 7.84], [1.573, 2.68, 7.852], [-3.148, 5.361, 9.546], [1.534, 8.033, 9.572], [-0.025, 5.417, 9.647], [-1.568, 8.037, 9.641], [0.006, 10.711, 9.686], [3.136, 5.409, 9.691], [1.606, 2.738, 9.75], [-1.568, 2.761, 9.781], [-3.232, 3.625, 10.112], [1.551, 6.276, 10.2], [0.068, 3.664, 10.238], [-1.653, 6.264, 10.263], [4.729, 6.289, 10.266], [-4.683, 6.263, 10.337], [3.202, 3.634, 10.341], [-0.023, 8.875, 10.383], [-4.337, 5.787, 11.695], [0.53, 8.404, 11.72], [-1.795, 3.045, 12.158], [-2.41, 6.428, 12.18], [-3.732, 3.811, 12.201], [1.305, 6.48, 12.238], [-1.06, 1.158, 12.275], [0.074, 3.88, 12.314], [4.044, 3.792, 12.304], [0.226, 2.3, 13.713], [5.356, 4.985, 13.722], [2.252, 7.689, 13.789], [-2.869, 5.028, 13.802], [1.202, 4.994, 13.824], [-1.839, 7.702, 13.808], [-4.95, 5.801, 13.942], [0.198, 8.492, 13.97], [3.276, 5.759, 14.088], [2.262, 3.099, 14.076], [-0.818, 5.774, 14.148], [-1.883, 3.073, 14.195], [1.187, 9.644, 15.61], [-3.989, 6.924, 15.641], [4.303, 6.914, 15.7], [3.255, 4.238, 15.681], [-0.868, 4.242, 15.722], [0.173, 6.963, 15.679], [-2.962, 5.027, 15.981], [-1.914, 7.712, 15.974], [0.156, 2.308, 15.983], [5.334, 5.012, 15.948], [1.183, 5.017, 16.003], [2.21, 7.713, 15.979], [-3.006, 3.5, 17.557], [-1.964, 6.192, 17.559], [0.109, 0.798, 17.549], [-0.923, 8.881, 17.547], [1.141, 3.486, 17.566], [2.175, 6.188, 17.566], [-0.934, 4.263, 17.886], [0.105, 6.961, 17.871], [-4.038, 6.951, 17.86], [1.139, 9.646, 17.851], [3.208, 4.262, 17.872], [4.243, 6.95, 17.876], [-0.978, 2.74, 19.459], [0.064, 5.433, 19.455], [-4.073, 5.432, 19.434], [1.105, 8.124, 19.438], [-3.044, 8.119, 19.447], [4.199, 5.429, 19.453], [1.087, 3.509, 19.763], [2.127, 6.2, 19.763], [-2.009, 6.202, 19.76], [-3.044, 3.512, 19.76], [-0.98, 8.889, 19.751], [0.051, 0.82, 19.754]]}, "structure_relaxed_in_r2scan": {"lattice_angstrom": [[6.212, 5.38, 0.0], [-6.212, 5.38, 0.0], [-1.419, 1.074, 35.906]], "species": ["C", "C", "C", "C", "C", "C", "W", "W", "W", "W", "W", "W", "C", "C", "C", "C", "C", "C", "W", "W", "W", "W", "W", "W", "Al", "Al", "Al", "Al", "Al", "Al", "Al", "Al", "N", "N", "N", "N", "N", "N", "N", "N", "Al", "Al", "Al", "Al", "Al", "Al", "Al", "Al", "N", "N", "N", "N", "N", "N", "N", "N", "Al", "Al", "Al", "Al", "Al", "Al", "Al", "Al", "N", "N", "N", "N", "N", "N", "N", "N", "Al", "Al", "Al", "Al", "Al", "Al", "Al", "Al", "N", "N", "N", "N", "N", "N", "N", "N", "Al", "Al", "Al", "Al", "Al", "Al", "Al", "Al", "N", "N", "N", "N", "N", "N", "N", "N", "Al", "Al", "Al", "Al", "Al", "Al", "Al", "Al", "N", "N", "N", "N", "N", "N", "N", "N", "Al", "Al", "Al", "Al", "Al", "Al", "Al", "Al", "N", "N", "N", "N", "N", "N", "N", "N", "Al", "Al", "Al", "Al", "Al", "Al", "Al", "Al", "N", "N", "N", "N", "N", "N", "N", "N", "Al", "Al", "Al", "Al", "Al", "Al", "Al", "Al", "N", "N", "N", "N", "N", "N", "N", "N", "C", "C", "C", "W", "W", "W", "W", "W", "W", "C", "C", "C", "C", "C", "C", "W", "W", "W", "W", "W", "W", "C", "C", "C", "C", "C", "C", "W", "W", "W", "W", "W", "W", "C", "C", "C", "C", "C", "C", "W", "W", "W", "W", "W", "W", "C", "C", "C", "C", "C", "C", "W", "W", "W", "W", "W", "W"], "cartesian_positions_angstrom": [[1.417, 8.992, -14.632], [0.389, 6.305, -14.63], [-3.761, 6.312, -14.617], [3.489, 3.629, -14.6], [4.532, 6.321, -14.591], [-0.64, 3.624, -14.607], [-2.71, 4.4, -14.315], [2.474, 7.085, -14.299], [-1.693, 7.082, -14.296], [1.428, 4.392, -14.276], [-0.672, 9.77, -14.276], [0.372, 1.703, -14.272], [-2.774, 2.916, -12.73], [-1.764, 5.574, -12.717], [2.423, 5.601, -12.63], [-0.751, 8.229, -12.632], [1.362, 2.878, -12.606], [0.297, 0.162, -12.615], [1.376, 9.042, -12.579], [0.357, 6.395, -12.568], [-3.822, 6.318, -12.548], [3.429, 3.644, -12.51], [-0.693, 3.722, -12.536], [4.479, 6.392, -12.5], [-6.22, 5.363, -10.434], [1.493, 2.711, -10.413], [-1.506, 8.0, -10.409], [3.04, 5.384, -10.322], [-3.064, 5.296, -10.279], [-1.56, 2.676, -10.177], [1.572, 7.995, -10.166], [0.001, 5.348, -10.13], [3.074, 3.584, -9.802], [-4.676, 6.3, -9.786], [4.625, 6.248, -9.727], [-0.0, 8.979, -9.7], [-0.0, 3.557, -9.606], [-1.553, 6.266, -9.618], [1.566, 6.233, -9.551], [-3.091, 3.549, -9.573], [3.104, 3.587, -7.84], [-4.659, 6.292, -7.838], [4.65, 6.264, -7.784], [-0.005, 8.984, -7.797], [0.001, 3.576, -7.714], [-1.559, 6.29, -7.744], [1.555, 6.266, -7.685], [-3.107, 3.588, -7.706], [1.572, 2.689, -7.193], [0.007, 0.019, -7.208], [3.12, 5.358, -7.17], [-1.56, 8.093, -7.194], [-1.553, 2.668, -7.153], [-3.123, 5.396, -7.174], [-0.014, 5.372, -7.14], [1.536, 8.076, -7.153], [-3.115, 5.391, -5.274], [-1.557, 8.082, -5.286], [-1.553, 2.68, -5.258], [-0.008, 5.379, -5.252], [1.543, 8.077, -5.261], [0.004, 0.008, -5.292], [1.564, 2.687, -5.283], [3.114, 5.368, -5.269], [-4.664, 6.28, -4.68], [3.105, 3.583, -4.676], [-3.106, 3.591, -4.684], [-1.558, 6.286, -4.683], [-0.006, 8.975, -4.683], [4.661, 6.269, -4.678], [0.004, 3.58, -4.682], [1.557, 6.276, -4.683], [-4.659, 6.276, -2.781], [3.106, 3.586, -2.781], [-3.106, 3.586, -2.781], [-1.553, 6.276, -2.781], [0.0, 8.966, -2.781], [4.659, 6.276, -2.781], [0.0, 3.586, -2.781], [1.553, 6.276, -2.781], [-3.106, 5.38, -2.193], [-1.553, 8.069, -2.193], [-1.553, 2.69, -2.193], [0.0, 5.38, -2.193], [1.553, 8.069, -2.193], [0.0, 0.0, -2.193], [1.553, 2.69, -2.193], [3.106, 5.38, -2.193], [-3.106, 5.38, -0.294], [-1.553, 8.069, -0.294], [-1.553, 2.69, -0.294], [0.0, 5.38, -0.294], [1.553, 8.069, -0.294], [0.0, 0.0, -0.294], [1.553, 2.69, -0.294], [3.106, 5.38, -0.294], [-4.659, 6.276, 0.294], [3.106, 3.586, 0.294], [-3.106, 3.586, 0.294], [-1.553, 6.276, 0.294], [0.0, 8.966, 0.294], [4.659, 6.276, 0.294], [0.0, 3.586, 0.294], [1.553, 6.276, 0.294], [-4.659, 6.276, 2.193], [3.106, 3.586, 2.193], [-3.106, 3.586, 2.193], [-1.553, 6.276, 2.193], [0.0, 8.966, 2.193], [4.659, 6.276, 2.193], [0.0, 3.586, 2.193], [1.553, 6.276, 2.193], [-3.106, 5.38, 2.781], [-1.553, 8.069, 2.781], [-1.553, 2.69, 2.781], [0.0, 5.38, 2.781], [1.553, 8.069, 2.781], [0.0, 0.0, 2.781], [1.553, 2.69, 2.781], [3.106, 5.38, 2.781], [-3.11, 5.375, 4.684], [-1.559, 8.071, 4.67], [-1.549, 2.687, 4.691], [0.001, 5.37, 4.681], [1.557, 8.064, 4.681], [-0.008, 0.006, 4.674], [1.549, 2.695, 4.682], [3.111, 5.379, 4.686], [-4.67, 6.281, 5.264], [3.104, 3.584, 5.282], [-3.103, 3.58, 5.27], [-1.551, 6.28, 5.248], [-0.005, 8.97, 5.244], [4.661, 6.274, 5.296], [0.002, 3.582, 5.296], [1.554, 6.266, 5.262], [-0.003, 8.963, 7.124], [-1.553, 6.282, 7.133], [-4.671, 6.286, 7.154], [1.548, 6.256, 7.159], [-3.097, 3.57, 7.181], [3.104, 3.592, 7.187], [4.661, 6.288, 7.216], [-0.006, 3.577, 7.221], [-3.113, 5.396, 7.681], [1.525, 8.054, 7.692], [-0.021, 5.392, 7.749], [-1.54, 8.074, 7.751], [3.106, 5.381, 7.786], [0.012, 10.728, 7.787], [-1.552, 2.692, 7.815], [1.569, 2.678, 7.817], [-3.152, 5.366, 9.542], [1.524, 8.03, 9.567], [-0.04, 5.415, 9.65], [-1.572, 8.03, 9.634], [0.008, 10.706, 9.679], [3.129, 5.403, 9.705], [1.607, 2.738, 9.743], [-1.572, 2.752, 9.819], [-3.241, 3.625, 10.05], [1.532, 6.278, 10.18], [0.064, 3.665, 10.211], [-1.664, 6.271, 10.226], [4.726, 6.273, 10.235], [-4.676, 6.258, 10.28], [3.2, 3.624, 10.297], [-0.017, 8.87, 10.354], [-4.335, 5.78, 11.69], [0.519, 8.406, 11.727], [-1.761, 3.033, 12.105], [-2.468, 6.497, 12.186], [-3.682, 3.785, 12.176], [1.294, 6.481, 12.236], [-1.018, 1.148, 12.286], [0.122, 3.862, 12.315], [4.177, 3.813, 12.274], [0.24, 2.295, 13.7], [5.379, 5.002, 13.728], [2.264, 7.689, 13.755], [-2.848, 5.036, 13.754], [1.239, 5.002, 13.809], [-1.839, 7.727, 13.792], [-4.927, 5.795, 13.958], [0.21, 8.492, 13.978], [3.293, 5.766, 14.099], [2.296, 3.097, 14.072], [-0.784, 5.764, 14.134], [-1.868, 3.082, 14.167], [1.199, 9.649, 15.59], [-3.974, 6.942, 15.618], [4.307, 6.934, 15.673], [3.264, 4.251, 15.659], [-0.862, 4.245, 15.689], [0.175, 6.961, 15.652], [-2.95, 5.035, 15.959], [-1.905, 7.718, 15.96], [0.184, 2.319, 15.958], [5.356, 5.023, 15.934], [1.195, 5.026, 15.982], [2.216, 7.721, 15.963], [-3.0, 3.509, 17.528], [-1.962, 6.199, 17.527], [0.11, 0.812, 17.521], [-0.922, 8.892, 17.516], [1.143, 3.498, 17.534], [2.182, 6.199, 17.536], [-0.931, 4.275, 17.851], [0.107, 6.971, 17.842], [-4.034, 6.964, 17.833], [1.143, 9.659, 17.825], [3.213, 4.275, 17.842], [4.245, 6.965, 17.842], [-0.973, 2.756, 19.426], [0.066, 5.447, 19.424], [-4.084, 5.447, 19.4], [1.101, 8.14, 19.41], [-3.047, 8.136, 19.409], [4.202, 5.447, 19.422], [1.083, 3.53, 19.72], [2.123, 6.219, 19.72], [-2.017, 6.216, 19.71], [-3.054, 3.526, 19.711], [-0.985, 8.907, 19.71], [0.045, 0.841, 19.712]]}}, {"contact_face": "(10-11)", "contact_strains_percent": [0.2, -3.0], "area_angstrom2": 75.2, "formula": "C46Al81N81W49", "electron_barrier_eV": 3.21, "hole_barrier_eV": 2.39, "interface_energy_J_per_m2": 4.19, "rough_electron_barrier_at_the_opposite_face_eV": 2.12, "k_mesh": [4, 4, 1], "largest_force_eV_per_angstrom": 0.107, "relaxation_settled": true, "thickest_mixed_layer_angstrom": 0.0, "contact_atoms": 95, "contact_atoms_over_3.6_angstrom_from_the_semiconductors": 70, "structure_from_the_learned_potential": {"lattice_angstrom": [[6.212, 5.38, 0.0], [-4.659, 8.069, 0.0], [-1.522, -1.887, 36.097]], "species": ["C", "C", "C", "C", "C", "C", "C", "W", "W", "W", "W", "W", "W", "W", "C", "C", "C", "C", "C", "C", "C", "W", "W", "W", "W", "W", "W", "W", "Al", "Al", "Al", "Al", "Al", "Al", "Al", "Al", "Al", "N", "N", "N", "N", "N", "N", "N", "N", "N", "Al", "Al", "Al", "Al", "Al", "Al", "Al", "Al", "Al", "N", "N", "N", "N", "N", "N", "N", "N", "N", "Al", "Al", "Al", "Al", "Al", "Al", "Al", "Al", "Al", "N", "N", "N", "N", "N", "N", "N", "N", "N", "Al", "Al", "Al", "Al", "Al", "Al", "Al", "Al", "Al", "N", "N", "N", "N", "N", "N", "N", "N", "N", "Al", "Al", "Al", "Al", "Al", "Al", "Al", "Al", "Al", "N", "N", "N", "N", "N", "N", "N", "N", "N", "Al", "Al", "Al", "Al", "Al", "Al", "Al", "Al", "Al", "N", "N", "N", "N", "N", "N", "N", "N", "N", "Al", "Al", "Al", "Al", "Al", "Al", "Al", "Al", "Al", "N", "N", "N", "N", "N", "N", "N", "N", "N", "Al", "Al", "Al", "Al", "Al", "Al", "Al", "Al", "Al", "N", "N", "N", "N", "N", "N", "N", "N", "N", "Al", "Al", "Al", "Al", "Al", "Al", "Al", "Al", "Al", "N", "N", "N", "N", "N", "N", "N", "N", "N", "C", "C", "W", "W", "W", "C", "C", "W", "W", "W", "W", "C", "C", "C", "C", "C", "C", "C", "W", "W", "W", "W", "W", "W", "W", "C", "C", "C", "C", "C", "C", "C", "W", "W", "W", "W", "W", "W", "W", "C", "C", "C", "C", "C", "C", "C", "W", "W", "W", "W", "W", "W", "W", "C", "C", "C", "C", "C", "C", "C", "W", "W", "W", "W", "W", "W", "W"], "cartesian_positions_angstrom": [[-1.383, 9.114, -14.658], [-0.286, 11.808, -14.66], [-2.476, 6.423, -14.624], [5.476, 6.436, -14.625], [0.379, 3.745, -14.618], [2.628, 9.115, -14.606], [1.503, 6.43, -14.609], [0.656, 9.89, -14.324], [1.752, 12.586, -14.314], [-0.458, 7.197, -14.289], [1.286, 1.822, -14.28], [-1.581, 4.503, -14.253], [2.383, 4.506, -14.257], [3.5, 7.191, -14.243], [1.668, 11.074, -12.786], [0.551, 8.388, -12.738], [-3.454, 8.369, -12.725], [2.289, 2.961, -12.632], [-0.572, 5.688, -12.604], [3.387, 5.633, -12.577], [-1.707, 2.974, -12.571], [-0.281, 11.812, -12.526], [-1.369, 9.173, -12.505], [5.442, 6.401, -12.462], [-2.515, 6.501, -12.454], [0.334, 3.719, -12.436], [2.566, 9.177, -12.415], [1.45, 6.454, -12.41], [-1.556, 2.735, -10.397], [3.152, 5.358, -10.389], [1.632, 2.623, -10.339], [-0.064, 5.441, -10.34], [1.613, 13.347, -10.222], [1.494, 8.088, -10.205], [-0.022, 10.69, -10.154], [-1.601, 8.05, -10.133], [3.064, 10.767, -10.133], [0.025, 3.62, -9.846], [4.69, 6.311, -9.818], [1.56, 6.259, -9.787], [3.103, 8.94, -9.706], [3.095, 3.608, -9.662], [-3.139, 8.966, -9.577], [-1.557, 6.253, -9.596], [-0.02, 8.918, -9.558], [1.52, 11.61, -9.544], [0.02, 3.595, -7.815], [4.678, 6.29, -7.804], [1.562, 6.268, -7.784], [3.105, 3.6, -7.744], [3.107, 8.955, -7.737], [-3.117, 8.975, -7.69], [-1.557, 6.268, -7.683], [-0.016, 8.954, -7.664], [1.535, 11.648, -7.661], [-1.529, 2.699, -7.24], [3.123, 5.406, -7.223], [0.021, 5.37, -7.212], [1.563, 8.048, -7.192], [1.546, 2.713, -7.184], [6.192, 5.387, -7.164], [3.104, 10.736, -7.16], [-0.024, 10.753, -7.141], [-1.57, 8.056, -7.137], [-3.105, 5.368, -5.244], [-1.558, 8.065, -5.235], [-0.01, 10.76, -5.239], [-1.542, 2.69, -5.283], [0.011, 5.371, -5.271], [1.56, 8.057, -5.259], [-0.009, 0.008, -5.251], [1.55, 2.702, -5.263], [3.113, 5.39, -5.279], [1.553, 11.656, -4.692], [-3.11, 8.974, -4.691], [3.101, 3.598, -4.693], [3.112, 8.954, -4.699], [-1.547, 6.265, -4.694], [0.005, 8.959, -4.691], [4.655, 6.285, -4.696], [-0.004, 3.587, -4.695], [1.556, 6.269, -4.698], [1.553, 11.656, -2.781], [-3.106, 8.966, -2.781], [3.106, 3.586, -2.781], [3.106, 8.966, -2.781], [-1.553, 6.276, -2.781], [0.0, 8.966, -2.781], [4.659, 6.276, -2.781], [0.0, 3.586, -2.781], [1.553, 6.276, -2.781], [-3.106, 5.38, -2.193], [-1.553, 8.069, -2.193], [0.0, 10.759, -2.193], [-1.553, 2.69, -2.193], [0.0, 5.38, -2.193], [1.553, 8.069, -2.193], [0.0, 0.0, -2.193], [1.553, 2.69, -2.193], [3.106, 5.38, -2.193], [-3.106, 5.38, -0.294], [-1.553, 8.069, -0.294], [0.0, 10.759, -0.294], [-1.553, 2.69, -0.294], [0.0, 5.38, -0.294], [1.553, 8.069, -0.294], [0.0, 0.0, -0.294], [1.553, 2.69, -0.294], [3.106, 5.38, -0.294], [1.553, 11.656, 0.294], [-3.106, 8.966, 0.294], [3.106, 3.586, 0.294], [3.106, 8.966, 0.294], [-1.553, 6.276, 0.294], [0.0, 8.966, 0.294], [4.659, 6.276, 0.294], [0.0, 3.586, 0.294], [1.553, 6.276, 0.294], [1.553, 11.656, 2.193], [-3.106, 8.966, 2.193], [3.106, 3.586, 2.193], [3.106, 8.966, 2.193], [-1.553, 6.276, 2.193], [0.0, 8.966, 2.193], [4.659, 6.276, 2.193], [0.0, 3.586, 2.193], [1.553, 6.276, 2.193], [-3.106, 5.38, 2.781], [-1.553, 8.069, 2.781], [0.0, 10.759, 2.781], [-1.553, 2.69, 2.781], [0.0, 5.38, 2.781], [1.553, 8.069, 2.781], [0.0, 0.0, 2.781], [1.553, 2.69, 2.781], [3.106, 5.38, 2.781], [-3.103, 5.383, 4.692], [-1.543, 8.067, 4.685], [0.004, 10.755, 4.679], [-1.56, 2.697, 4.673], [0.001, 5.388, 4.669], [1.558, 8.078, 4.684], [0.0, -0.009, 4.667], [1.552, 2.682, 4.667], [3.098, 5.377, 4.677], [1.551, 11.654, 5.293], [-3.108, 8.955, 5.267], [3.103, 3.575, 5.263], [3.106, 8.973, 5.304], [-1.543, 6.274, 5.3], [0.008, 8.966, 5.297], [4.66, 6.276, 5.243], [0.0, 3.594, 5.254], [1.545, 6.285, 5.283], [4.655, 6.27, 7.113], [-0.0, 3.591, 7.125], [-3.12, 8.939, 7.148], [3.097, 3.564, 7.148], [1.554, 6.298, 7.178], [-1.538, 6.277, 7.204], [1.545, 11.654, 7.2], [0.025, 8.974, 7.205], [3.108, 8.993, 7.219], [3.107, 5.368, 7.687], [1.516, 2.665, 7.728], [-1.522, 2.673, 7.731], [-1.549, 8.087, 7.775], [6.182, 5.393, 7.775], [-3.097, 5.423, 7.812], [-0.02, 10.768, 7.804], [0.027, 5.347, 7.838], [1.573, 8.073, 7.843], [3.071, 5.337, 9.539], [1.484, 2.604, 9.576], [4.64, 7.974, 9.583], [-1.516, 8.113, 9.65], [6.099, 5.393, 9.662], [-0.064, 10.794, 9.719], [-3.051, 5.48, 9.737], [0.106, 5.386, 9.732], [1.655, 8.094, 9.798], [2.919, 3.58, 10.131], [3.295, 9.063, 10.137], [1.507, 11.702, 10.219], [-3.154, 8.914, 10.222], [-1.394, 6.365, 10.238], [0.037, 8.988, 10.242], [4.513, 6.245, 10.29], [1.665, 6.252, 10.31], [-0.083, 3.476, 10.466], [0.454, 2.94, 11.766], [2.192, 8.284, 12.168], [-2.1, 3.741, 12.177], [3.109, 6.422, 12.19], [2.393, 3.746, 12.185], [-0.447, 10.954, 12.192], [-2.927, 5.613, 12.212], [-3.496, 9.05, 12.239], [0.236, 9.04, 12.289], [-1.062, 6.459, 12.294], [1.427, 11.825, 12.296], [4.242, 7.562, 13.714], [-0.861, 4.896, 13.739], [2.052, 2.211, 13.803], [3.15, 4.956, 13.814], [0.179, 7.52, 13.853], [-3.763, 7.605, 13.881], [1.331, 10.253, 13.922], [0.065, 2.988, 14.004], [5.161, 5.686, 14.149], [1.131, 5.656, 14.147], [2.232, 8.315, 14.207], [-1.753, 8.338, 14.209], [-0.603, 11.045, 14.242], [-2.871, 5.638, 14.249], [3.291, 9.488, 15.786], [-1.828, 6.812, 15.791], [-0.716, 9.51, 15.795], [-0.041, 1.468, 15.715], [0.4, 12.226, 15.78], [1.055, 4.122, 15.713], [2.159, 6.804, 15.759], [-0.909, 4.882, 16.06], [0.182, 7.576, 16.091], [1.303, 10.274, 16.121], [1.962, 2.216, 16.063], [-3.803, 7.603, 16.091], [3.074, 4.909, 16.062], [4.198, 7.585, 16.048], [-1.0, 3.369, 17.65], [0.107, 6.051, 17.665], [1.217, 8.743, 17.679], [-2.783, 8.761, 17.662], [2.326, 11.445, 17.678], [2.983, 3.38, 17.655], [4.099, 6.069, 17.656], [1.013, 4.136, 17.974], [2.126, 6.824, 17.986], [3.239, 9.512, 17.993], [-0.761, 9.521, 17.992], [-1.868, 6.826, 17.992], [0.347, 12.215, 17.99], [-0.096, 1.454, 17.974], [0.921, 2.616, 19.571], [2.034, 5.301, 19.581], [3.15, 7.988, 19.584], [-0.838, 7.99, 19.564], [-1.948, 5.298, 19.576], [0.265, 10.686, 19.567], [6.026, 5.309, 19.57], [2.939, 3.383, 19.892], [4.05, 6.071, 19.9], [-1.047, 3.376, 19.899], [1.182, 8.757, 19.896], [0.069, 6.064, 19.896], [2.286, 11.451, 19.892], [-2.826, 8.762, 19.885]]}, "structure_relaxed_in_r2scan": {"lattice_angstrom": [[6.212, 5.38, 0.0], [-4.659, 8.069, 0.0], [-1.66, -1.831, 36.208]], "species": ["C", "C", "C", "C", "C", "C", "C", "W", "W", "W", "W", "W", "W", "W", "C", "C", "C", "C", "C", "C", "C", "W", "W", "W", "W", "W", "W", "W", "Al", "Al", "Al", "Al", "Al", "Al", "Al", "Al", "Al", "N", "N", "N", "N", "N", "N", "N", "N", "N", "Al", "Al", "Al", "Al", "Al", "Al", "Al", "Al", "Al", "N", "N", "N", "N", "N", "N", "N", "N", "N", "Al", "Al", "Al", "Al", "Al", "Al", "Al", "Al", "Al", "N", "N", "N", "N", "N", "N", "N", "N", "N", "Al", "Al", "Al", "Al", "Al", "Al", "Al", "Al", "Al", "N", "N", "N", "N", "N", "N", "N", "N", "N", "Al", "Al", "Al", "Al", "Al", "Al", "Al", "Al", "Al", "N", "N", "N", "N", "N", "N", "N", "N", "N", "Al", "Al", "Al", "Al", "Al", "Al", "Al", "Al", "Al", "N", "N", "N", "N", "N", "N", "N", "N", "N", "Al", "Al", "Al", "Al", "Al", "Al", "Al", "Al", "Al", "N", "N", "N", "N", "N", "N", "N", "N", "N", "Al", "Al", "Al", "Al", "Al", "Al", "Al", "Al", "Al", "N", "N", "N", "N", "N", "N", "N", "N", "N", "Al", "Al", "Al", "Al", "Al", "Al", "Al", "Al", "Al", "N", "N", "N", "N", "N", "N", "N", "N", "N", "C", "C", "W", "W", "W", "C", "C", "W", "W", "W", "W", "C", "C", "C", "C", "C", "C", "C", "W", "W", "W", "W", "W", "W", "W", "C", "C", "C", "C", "C", "C", "C", "W", "W", "W", "W", "W", "W", "W", "C", "C", "C", "C", "C", "C", "C", "W", "W", "W", "W", "W", "W", "W", "C", "C", "C", "C", "C", "C", "C", "W", "W", "W", "W", "W", "W", "W"], "cartesian_positions_angstrom": [[-1.345, 9.058, -14.773], [-0.244, 11.756, -14.76], [-2.447, 6.363, -14.752], [5.525, 6.383, -14.727], [0.422, 3.697, -14.705], [2.66, 9.058, -14.72], [1.541, 6.381, -14.698], [0.684, 9.835, -14.466], [1.792, 12.528, -14.465], [-0.432, 7.145, -14.422], [1.342, 1.77, -14.436], [-1.549, 4.456, -14.384], [2.441, 4.456, -14.397], [3.55, 7.142, -14.377], [1.711, 11.025, -12.944], [0.575, 8.345, -12.896], [-3.387, 8.327, -12.917], [2.357, 2.919, -12.823], [-0.545, 5.647, -12.722], [3.446, 5.588, -12.713], [-1.661, 2.921, -12.682], [-0.238, 11.756, -12.645], [-1.36, 9.113, -12.633], [5.512, 6.356, -12.609], [-2.523, 6.456, -12.61], [0.381, 3.682, -12.578], [2.562, 9.141, -12.592], [1.471, 6.429, -12.566], [-1.599, 2.728, -10.438], [3.104, 5.362, -10.448], [1.575, 2.62, -10.377], [-0.052, 5.417, -10.355], [1.568, 13.348, -10.262], [1.561, 8.078, -10.212], [-0.007, 10.661, -10.198], [-1.563, 8.026, -10.163], [3.115, 10.755, -10.16], [-0.025, 3.608, -9.827], [4.645, 6.307, -9.807], [1.536, 6.265, -9.761], [3.118, 8.955, -9.635], [3.094, 3.595, -9.71], [-3.127, 8.947, -9.62], [-1.532, 6.247, -9.569], [0.014, 8.904, -9.562], [1.54, 11.602, -9.58], [0.001, 3.597, -7.844], [4.66, 6.296, -7.84], [1.55, 6.272, -7.8], [3.102, 3.602, -7.799], [3.111, 8.963, -7.731], [-3.116, 8.973, -7.741], [-1.55, 6.269, -7.694], [-0.004, 8.953, -7.69], [1.541, 11.649, -7.706], [-1.531, 2.694, -7.209], [3.114, 5.4, -7.223], [0.02, 5.366, -7.184], [1.564, 8.05, -7.162], [1.543, 2.713, -7.205], [6.188, 5.392, -7.18], [3.102, 10.75, -7.138], [-0.024, 10.76, -7.154], [-1.568, 8.066, -7.135], [-3.108, 5.376, -5.246], [-1.561, 8.072, -5.247], [-0.013, 10.766, -5.259], [-1.542, 2.689, -5.287], [0.011, 5.37, -5.273], [1.558, 8.058, -5.259], [-0.012, 0.011, -5.274], [1.547, 2.703, -5.289], [3.109, 5.388, -5.296], [1.549, 11.662, -4.684], [-3.114, 8.976, -4.687], [3.097, 3.597, -4.69], [3.112, 8.958, -4.686], [-1.546, 6.272, -4.684], [0.003, 8.967, -4.683], [4.652, 6.282, -4.689], [-0.001, 3.585, -4.685], [1.557, 6.269, -4.685], [1.553, 11.656, -2.781], [-3.106, 8.966, -2.781], [3.106, 3.586, -2.781], [3.106, 8.966, -2.781], [-1.553, 6.276, -2.781], [0.0, 8.966, -2.781], [4.659, 6.276, -2.781], [0.0, 3.586, -2.781], [1.553, 6.276, -2.781], [-3.106, 5.38, -2.193], [-1.553, 8.069, -2.193], [0.0, 10.759, -2.193], [-1.553, 2.69, -2.193], [0.0, 5.38, -2.193], [1.553, 8.069, -2.193], [0.0, 0.0, -2.193], [1.553, 2.69, -2.193], [3.106, 5.38, -2.193], [-3.106, 5.38, -0.294], [-1.553, 8.069, -0.294], [0.0, 10.759, -0.294], [-1.553, 2.69, -0.294], [0.0, 5.38, -0.294], [1.553, 8.069, -0.294], [0.0, 0.0, -0.294], [1.553, 2.69, -0.294], [3.106, 5.38, -0.294], [1.553, 11.656, 0.294], [-3.106, 8.966, 0.294], [3.106, 3.586, 0.294], [3.106, 8.966, 0.294], [-1.553, 6.276, 0.294], [0.0, 8.966, 0.294], [4.659, 6.276, 0.294], [0.0, 3.586, 0.294], [1.553, 6.276, 0.294], [1.553, 11.656, 2.193], [-3.106, 8.966, 2.193], [3.106, 3.586, 2.193], [3.106, 8.966, 2.193], [-1.553, 6.276, 2.193], [0.0, 8.966, 2.193], [4.659, 6.276, 2.193], [0.0, 3.586, 2.193], [1.553, 6.276, 2.193], [-3.106, 5.38, 2.781], [-1.553, 8.069, 2.781], [0.0, 10.759, 2.781], [-1.553, 2.69, 2.781], [0.0, 5.38, 2.781], [1.553, 8.069, 2.781], [0.0, 0.0, 2.781], [1.553, 2.69, 2.781], [3.106, 5.38, 2.781], [-3.095, 5.384, 4.698], [-1.535, 8.067, 4.692], [0.01, 10.755, 4.687], [-1.551, 2.697, 4.681], [0.009, 5.39, 4.676], [1.564, 8.079, 4.694], [0.007, -0.01, 4.677], [1.562, 2.683, 4.675], [3.107, 5.377, 4.688], [1.559, 11.651, 5.281], [-3.097, 8.955, 5.253], [3.112, 3.575, 5.256], [3.117, 8.975, 5.288], [-1.534, 6.276, 5.292], [0.013, 8.968, 5.288], [4.669, 6.278, 5.234], [0.012, 3.597, 5.241], [1.554, 6.285, 5.271], [4.673, 6.272, 7.119], [0.017, 3.595, 7.122], [-3.102, 8.939, 7.146], [3.112, 3.568, 7.158], [1.569, 6.297, 7.179], [-1.524, 6.278, 7.211], [1.559, 11.648, 7.202], [0.031, 8.977, 7.209], [3.126, 8.999, 7.213], [3.123, 5.372, 7.668], [1.533, 2.665, 7.708], [-1.508, 2.684, 7.698], [-1.537, 8.086, 7.767], [6.208, 5.384, 7.735], [-3.079, 5.421, 7.796], [-0.005, 10.767, 7.794], [0.041, 5.351, 7.816], [1.588, 8.08, 7.798], [3.114, 5.365, 9.544], [1.489, 2.608, 9.577], [4.669, 7.983, 9.568], [-1.52, 8.102, 9.667], [6.128, 5.383, 9.632], [-0.073, 10.8, 9.745], [-3.031, 5.475, 9.756], [0.129, 5.399, 9.734], [1.662, 8.108, 9.756], [2.922, 3.606, 10.102], [3.296, 9.046, 10.102], [1.518, 11.693, 10.201], [-3.155, 8.916, 10.22], [-1.379, 6.358, 10.247], [0.039, 8.977, 10.223], [4.58, 6.261, 10.213], [1.692, 6.287, 10.246], [-0.044, 3.494, 10.418], [0.464, 2.934, 11.739], [2.118, 8.315, 12.169], [-2.183, 3.718, 12.208], [2.867, 6.41, 12.256], [2.363, 3.741, 12.172], [-0.482, 10.922, 12.166], [-2.931, 5.597, 12.194], [-3.626, 9.008, 12.261], [0.224, 9.01, 12.284], [-1.066, 6.482, 12.358], [1.43, 11.805, 12.297], [4.16, 7.559, 13.715], [-0.942, 4.884, 13.739], [1.961, 2.194, 13.786], [3.076, 4.917, 13.854], [0.115, 7.562, 13.908], [-3.841, 7.574, 13.905], [1.267, 10.255, 13.928], [-0.012, 2.974, 14.034], [5.083, 5.666, 14.159], [1.063, 5.657, 14.168], [2.16, 8.326, 14.234], [-1.829, 8.331, 14.237], [-0.665, 11.017, 14.225], [-2.94, 5.625, 14.254], [3.214, 9.487, 15.786], [-1.91, 6.797, 15.802], [-0.798, 9.504, 15.799], [-0.134, 1.452, 15.716], [0.316, 12.21, 15.779], [0.978, 4.107, 15.717], [2.083, 6.809, 15.772], [-0.982, 4.871, 16.074], [0.103, 7.575, 16.104], [1.223, 10.267, 16.128], [1.88, 2.205, 16.07], [-3.888, 7.592, 16.096], [2.994, 4.897, 16.068], [4.122, 7.578, 16.066], [-1.088, 3.365, 17.661], [0.018, 6.044, 17.667], [1.132, 8.743, 17.681], [-2.871, 8.753, 17.665], [2.237, 11.436, 17.678], [2.895, 3.372, 17.661], [4.012, 6.065, 17.659], [0.928, 4.13, 17.977], [2.039, 6.82, 17.987], [3.154, 9.507, 17.989], [-0.852, 9.519, 17.987], [-1.956, 6.82, 17.989], [0.256, 12.213, 17.984], [-0.186, 1.452, 17.976], [0.833, 2.617, 19.576], [1.946, 5.3, 19.586], [3.062, 7.986, 19.584], [-0.935, 7.988, 19.555], [-2.039, 5.296, 19.568], [0.168, 10.682, 19.557], [5.932, 5.308, 19.562], [2.844, 3.386, 19.878], [3.956, 6.078, 19.89], [-1.14, 3.379, 19.892], [1.084, 8.754, 19.875], [-0.026, 6.061, 19.882], [2.188, 11.448, 19.869], [-2.921, 8.763, 19.866]]}}], "notes_on_the_results": {"notes": ["the search could add or remove atoms at the chemical potentials given, as if from a reservoir, and the interface energy includes what that gained; had the two crystals been their only source, with pure elements left over, the same cells would give 4.31 J/m², or less if those elements reacted in turn"]}, "run_times": ["structure search with the learned potential PET-MAD, 8 runs (84 to 257 atoms): 482 to 1,345 s each on 16 vCPUs (AMD EPYC, Intel Xeon).", "r²SCAN relaxation in our DFT code, 2 runs (225 to 257 atoms): 180 to 497 s each on 16 vCPUs (AMD EPYC).", "r²SCAN single point in our DFT code (225 atoms): 659 s on 16 vCPUs (AMD EPYC).", "r²SCAN single point in our DFT code (257 atoms): 347 s on 16 vCPUs (AMD EPYC)."]}